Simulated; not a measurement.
{"formula": "AgPb4O4Cl", "space_group": "P4/n", "property": "lattice thermal conductivity", "of": {"temperature_K": 300}, "method": {"name": "the phonons' Boltzmann equation with three-phonon, four-phonon and isotope scattering, and wave-like tunnelling between branches, on forces from r²SCAN+rVV10", "program": "The DFT code, phono3py 4.13 and FourPhonon 1.3, with our own scripts for the force constants", "known_error": "In our test of r²SCAN+rVV10 near 300 K on 14 crystals of layers or chains, and none of molecules, it was typically a factor of 1.4 from the measured value, and mostly too high."}, "notes": ["The conductivity is a mean over directions, for the perfect lattice as it is at 0 K, whether or not that survives to this temperature.", "The force constants were fitted to the forces in 70 randomly displaced supercells, with Born charges found by perturbation theory with r²SCAN.", "Across weak bonds the value is the least sure: in three layered crystals, other random supercells moved it by 11 to 24%, and the ratio of the best direction to the worst by up to 37%.", "The strongest bonds set the cubic forces' share, which says little of a loosely held atom.", "The carriers' medians are weighted by the heat that each mode carries, and that of the free path needn't be the product of the other two. These medians follow whichever modes still carry the heat, so more scattering can raise them.", "The carriers' speed along a direction is only its part that way, and the figures that name no direction are of the mean.", "Branches are counted from the lowest at each wavevector.", "The phonons' mesh has 343 wavevectors, and a listed mode's share of the heat is that of all its equivalent wavevectors together. The modes nearest Γ also stand for the longer waves that the mesh misses, so their shares, and those of the lowest frequencies, depend on the mesh. The four-phonon rates are sampled at random, so the lifetime and share of a mode that is scattered mostly that way can be far off.", "Tunnelling between branches is in the conductivity, and is left out of the shares of the heat and of the medians.", "Wavevectors q are in the reciprocal axes of the conventional cell.", "The vibrations are calculated without spin–orbit coupling, which can shift them with such heavy atoms.", "The remaining notes are on the crystal's structure and ground state.", "r²SCAN+rVV10 puts Cu's and Ag's filled d levels too high, so such a compound's gap is typically 0.8 to 1.5 eV too narrow, and can close.", "With spin–orbit coupling a gap in r²SCAN+rVV10 is usually too narrow, so it needn't be nearer the real one than the gap without."], "caution": "Some of these results are doubtful; see the notes after them.", "values": {"conductivity_W_per_m_K": 1.3, "conductivity_by_axis_W_per_m_K": {"a": 1.6, "b": 1.6, "c": 0.74}, "isotopically_pure_conductivity_W_per_m_K": 1.3, "conductivity_in_100_nm_grains_W_per_m_K": 0.99, "conductivity_by_axis_within_one_100_nm_grain_W_per_m_K": {"a": 1.2, "b": 1.2, "c": 0.52}, "frequency_below_which_heat_is_carried_in_100_nm_grains_cm-1": {"50%": 25, "90%": 74}, "percent_of_heat_by_the_lowest_three_branches_in_100_nm_grains": 67, "lattice_thermal_diffusivity_mm2_per_s": 0.74, "isochoric_heat_capacity_MJ_per_m3_K": 1.79, "heat_carriers": {"median_free_path_nm": 29, "median_speed_km_per_s": 1.2, "median_lifetime_ps": 20, "percent_of_heat_capacity_that_carries_half_the_heat": 0.78}, "heat_carriers_along_the_best_direction": {"median_speed_km_per_s": 1.0, "median_lifetime_ps": 19, "percent_of_heat_capacity_that_carries_half_the_heat": 0.56}, "heat_carriers_along_the_worst_direction": {"median_speed_km_per_s": 0.94, "median_lifetime_ps": 30, "percent_of_heat_capacity_that_carries_half_the_heat": 0.22}, "frequency_below_which_heat_is_carried_cm-1": {"50%": 21, "90%": 57}, "percent_of_heat_by_frequency_cm-1": {"0 to 20": 45, "20 to 40": 36, "40 to 60": 9, "60 to 80": 3, "80 to 100": 2, "100 to 120": 1, "over 120": 4}, "percent_of_heat_by_branch": {"1": 24, "2": 28, "3": 24, "4": 4, "5": 4, "6": 2, "7 to 60": 15}, "modes_that_carry_the_most_heat": [{"branch": 3, "at": "q = (1/7, 0, 0)", "equivalent_wavevectors": 4, "frequency_cm-1": 15, "speed_km_per_s": 2.6, "lifetime_ps": 53, "percent_of_heat": 5.9}, {"branch": 1, "at": "q = (1/7, 0, 0)", "equivalent_wavevectors": 4, "frequency_cm-1": 8, "speed_km_per_s": 1.3, "lifetime_ps": 140, "percent_of_heat": 3.9}, {"branch": 3, "at": "q = (1/7, 0, 1/7)", "equivalent_wavevectors": 8, "frequency_cm-1": 20, "speed_km_per_s": 1.8, "lifetime_ps": 30, "percent_of_heat": 3.6}, {"branch": 2, "at": "q = (1/7, 0, 0)", "equivalent_wavevectors": 4, "frequency_cm-1": 8, "speed_km_per_s": 2.1, "lifetime_ps": 47, "percent_of_heat": 3.5}, {"branch": 2, "at": "q = (1/7, 1/7, 0)", "equivalent_wavevectors": 4, "frequency_cm-1": 11, "speed_km_per_s": 2.0, "lifetime_ps": 57, "percent_of_heat": 3.4}, {"branch": 2, "at": "q = (1/7, 0, 1/7)", "equivalent_wavevectors": 8, "frequency_cm-1": 14, "speed_km_per_s": 1.4, "lifetime_ps": 42, "percent_of_heat": 3.0}, {"branch": 3, "at": "q = (1/7, 1/7, 0)", "equivalent_wavevectors": 4, "frequency_cm-1": 21, "speed_km_per_s": 2.5, "lifetime_ps": 30, "percent_of_heat": 2.8}, {"branch": 1, "at": "q = (1/7, 0, 1/7)", "equivalent_wavevectors": 8, "frequency_cm-1": 12, "speed_km_per_s": 1.2, "lifetime_ps": 42, "percent_of_heat": 2.2}], "heat_capacity_weighted_anharmonic_linewidth_percent_of_frequency": 6.3, "cubic_forces_at_classical_thermal_displacements_percent_of_harmonic": 22, "four_phonon_percent_of_heat_carrying_phonons_scattering": 18, "tunnelling_percent_of_conductivity": 15}, "structure": {"origin_choice": 2, "cell": {"a": 8.156, "c": 6.251}, "sites": [["Ag", "2c", 0.25, 0.25, 0.0873], ["Pb", "8g", 0.063, 0.603, 0.2357], ["O", "8g", 0.0069, 0.8412, 0.081], ["Cl", "2c", 0.25, 0.25, 0.4943]], "relaxed_in": "r²SCAN+rVV10", "starting_structure": "a measured one from the Crystallography Open Database"}, "ground_state": {"method": "r²SCAN+rVV10", "program": "dft", "energy_above_hull_meV_per_atom": 11, "magnetic_order": "none"}, "notes_on_the_results": {"notes": ["The conductivity would be 20% higher without four-phonon scattering, and unchanged in the relaxation-time approximation.", "Our own correction for the longest sound waves, which phono3py's mesh samples poorly, gives 12% of the conductivity.", "The grains' walls are taken to scatter every phonon. The conductivity in grains includes 0.20 W/(m K) of tunnelling, which was calculated again with the walls' scattering added to the modes' widths. The values by axis within one grain include tunnelling.", "Tunnelling isn't calculated again for the mean values without four-phonon scattering and with one isotope of each element, but is held at 0.20 W/(m K).", "By the fitted force constants, the lowest optical mode at Γ is 37 cm⁻¹, with 76% of its kinetic energy on Pb and 14% on Ag; and the lowest mode of the waves that double the cell, at Z, is 21 cm⁻¹, moving the atoms mostly perpendicular to c, with 73% of its kinetic energy on Pb and 19% on Ag. Under 40 cm⁻¹ the fit can be off by tens of cm⁻¹, and can hide a weak instability. A mode can be low because its atoms are heavy, so these shares needn't show which atom is held most loosely.", "At 300 K its phonons are strongly damped. Heat then also shifts their frequencies, which is left out, and can change the value by a third or more.", "A separate calculation of its harmonic spectrum, by frozen waves, found no imaginary mode at its own wavevectors."]}, "run_times": {"this_property": ["Drawing of randomly displaced supercells: 2 s on 4 vCPUs (AMD EPYC).", "r²SCAN+rVV10 single point, 74 runs: from 6 s (80 atoms, 2 k-points) to 48 s (100 atoms, 2×2×2 k-mesh) on 16 vCPUs (AMD EPYC), summing to 23 min.", "r²SCAN DFPT permittivity and Born charges with their ground state (20 atoms, 48 k-points, further k-points of its own for the field's response): 18 s on 16 vCPUs (AMD EPYC).", "phono3py and FourPhonon, phonon Boltzmann transport with three-phonon scattering and randomly sampled four-phonon processes, after a fit of force constants to given forces (20 atoms, 343 three-phonon q-points): 3.9 min on 16 vCPUs (Intel Xeon).", "Together these used 7.3 vCPU-hours."]}}